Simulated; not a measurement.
{"formula": "Ba2SrUO6", "space_group": "R-3", "property": "effective masses", "method": {"name": "r²SCAN without spin–orbit coupling or phonons, as the bare bands' conductivity masses, averaged over each edge's carriers at 300 K", "program": "The DFT code and BoltzTraP2 26.3.1"}, "notes": ["A carrier's mass is the harmonic mean over directions.", "The distance to the next band is the least at one k-point, among the states within 0.1 eV of the edge.", "Values are capped at 50 mₑ. A heavier mass is only rough, and the interpolation's noise can make it far too light.", "In reality an actinide's 5f bands are much changed by spin–orbit coupling and by correlation, which are left out, so the figures for any edge that is made of them are only a rough guide.", "Coordinates of k are in the reciprocal axes of the conventional cell.", "The remaining notes are on the crystal's structure and ground state.", "A real form can lie above another if it is made at high pressure or temperature. DFT can also misrank two forms, as r²SCAN puts rutile above anatase, and hcp Co above bcc.", "Where empty 5f levels set the gap, that in r²SCAN can be far narrower than a hybrid functional's, and we haven't tested it against measurement.", "With spin–orbit coupling a gap in r²SCAN is usually too narrow, so it needn't be nearer the real one than the gap without."], "caution": "Some of these results are doubtful; see the notes after them.", "values": {"electron_mass_mₑ": "over 50", "electron_density_of_states_mass_mₑ": "over 50", "conduction_bottom_at": "zone-boundary point k = (0, 0, 1.5)", "distance_to_the_next_conduction_band_eV": 0.75, "hole_mass_mₑ": 2.8, "hole_masses_by_direction_mₑ": {"in the ab plane": 2.9, "along c": 2.8}, "hole_density_of_states_mass_mₑ": 9.8, "effective_density_of_valence_states_at_300_K_per_cm3": 7.7e+20, "valence_top_at": "zone-boundary point k = (0, 0.5, 1)", "distance_to_the_next_valence_band_eV": 0.0}, "structure": {"cell": {"a": 6.331, "c": 15.067}, "sites": [["Ba", "6c", 0, 0, 0.2539], ["Sr", "3a", 0, 0, 0], ["U", "3b", 0, 0, 0.5], ["O", "18f", 0.0352, 0.4366, 0.246]], "relaxed_in": "r²SCAN", "starting_structure": "a calculated one from the Materials Project"}, "ground_state": {"method": "r²SCAN", "program": "dft", "energy_above_hull_meV_per_atom": 7, "magnetic_order": "none"}, "notes_on_the_results": {"notes": ["The conduction band comes within 0.02 eV of its bottom at the zone-boundary point k = (0, 0.5, 1) too.", "Electrons, whose edge lies at the zone-boundary point k = (0, 0, 1.5): 2000 mₑ in all directions. Their band comes within 0.02 eV of that edge at the zone-boundary point k = (0, 0.5, 1), where the gap counts as direct. Their density-of-states mass, with all bands and valleys, is 50 mₑ. At the edge's own wavevector, the next band lies 0.80 eV higher. Among the states within 0.1 eV of the edge, that vertical distance falls to about 0.75 eV.", "With spin–orbit coupling the valence top is at Γ, so the holes' masses may differ from these.", "The remaining notes are on the crystal's structure and ground state.", "The crystal lies 7 meV per atom above another structure of this formula, one from the Materials Project in space group P2_1/c."], "on_the_method": {"known_error": "We have no test on bands as narrow as its electrons', whose masses depend strongly on the functional, and whose real carriers often hop as small polarons."}}, "run_times": {"this_property": ["r²SCAN single point with band energies (10 atoms, 4×4×4 k-mesh, bands at 60 k-points): 11 s on 4 vCPUs (AMD EPYC).", "r²SCAN single point with band energies, 4 runs (10 atoms, 4×4×4 k-mesh): from 9 s (bands at 297 k-points) to 12 s (bands at 320 k-points) on 16 vCPUs (AMD EPYC), summing to 41 s.", "BoltzTraP2, band interpolation and Boltzmann transport (10 atoms, 5 bands, 580 irreducible k-points): 8 s on 4 vCPUs (AMD EPYC).", "Together these used 12 vCPU-minutes."]}}